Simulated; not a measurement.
{"formula": "Nb3TeI7", "space_group": "P3m1", "property": "spin–orbit splittings at the band edges", "method": {"name": "r²SCAN with spin–orbit coupling", "program": "dft", "known_error": "In our tests on 11 semiconductors with no atom heavier than tellurium, r²SCAN's split-off energies were typically 5% under the measured ones (in Carrier and Wei, arXiv:cond-mat/0403409), while its gaps are usually too narrow, and its spin splittings have had only one test against measurement (Sakano et al., arXiv:1205.3005)."}, "notes": ["The bands, and so the gap, were made self-consistent with spin–orbit coupling, with no atom moved.", "Coordinates of k are in the reciprocal axes of the conventional cell."], "caution": "Some of these results are doubtful; see the notes after them.", "values": {"r²SCAN_gap_without_the_coupling_eV": 0.63, "r²SCAN_gap_with_the_coupling_eV": 0.56, "valence_top_at": "near k = (0, 0, 0.04)", "conduction_bottom_at": "Γ", "valence_spin_splitting_meV": 10, "valence_spin_splitting_coefficient_α_eV_Å": 0.13, "conduction_spin_splitting_meV": 0, "conduction_spin_splitting_coefficient_α_eV_Å": "under 0.05"}, "structure": {"cell": {"a": 7.67, "c": 6.949}, "sites": [["Nb", "3d", 0.132, 0.868, 0], ["Te", "1a", 0, 0, 0.2971], ["I", "1b", "1/3", "2/3", 0.7865], ["I", "3d", 0.5012, 0.4988, 0.2229], ["I", "3d", 0.8309, 0.1691, 0.7363]], "relaxed_in": "r²SCAN+rVV10", "starting_structure": "a calculated one from the Materials Project"}, "ground_state": {"method": "r²SCAN+rVV10", "program": "dft", "energy_above_hull_meV_per_atom": 0, "magnetic_order": "none"}, "notes_on_the_results": {"notes": ["r²SCAN's gap with the coupling, 0.56 eV, is well under HSE06's with spin–orbit coupling, 1.08, which can make the spin splittings many times too large.", "Without the coupling, neither edge is a threefold level that lies clear of the other bands, so no split-off energy is given.", "Spins at the valence edge: the band's two branches lie 9.6 meV apart. The edge lies 0.038 Å⁻¹ from Γ, where time reversal makes them meet, and 2.4 meV higher than the band there. Near Γ they part by 2αk, with a linear coefficient α of 0.13 eV Å along [0 0 1] and next to nothing across it. The two branches carry next to no spin.", "Spins at the conduction edge: the band's two branches lie within 1 meV of each other. Near Γ they have no splitting that is linear in k, or one with a coefficient under 0.05 eV Å. The fit gives about 0.047, which is too small to be resolved here.", "The remaining notes are on the crystal's structure and ground state.", "At its size, the gap in r²SCAN+rVV10 is typically 20 to 40% too narrow, by our tests, and can be under half the real one."]}, "run_times": {"this_property": ["r²SCAN single point, 2 runs (11 atoms): 13 s (36 k-points) and 23 s (150 k-points) on 4 vCPUs (AMD EPYC).", "r²SCAN single point with band energies (11 atoms, 80 k-points, bands at 51 k-points): 15 s on 16 vCPUs (AMD EPYC).", "r²SCAN single point with band energies (11 atoms, 80 k-points, bands at 10 k-points): 17 s on 4 vCPUs (AMD EPYC).", "r²SCAN+SOC single point with band energies (11 atoms, 48 k-points, with a search for the band edges over many further k-points): 61 s on 16 vCPUs (AMD EPYC).", "Together these used 24 vCPU-minutes."]}}